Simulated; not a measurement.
{"formula": "MgPd2In4", "space_group": "R-3m", "property": "relaxed structure and formation energy", "method": {"name": "r²SCAN", "program": "dft", "known_error": "On alloys and other crystals with few anions or none in our tests, it missed measured formation enthalpies by 0.05 eV per atom and volumes by 1.5% on average. Its competing phases and elements may have used any of our builds. Put on one zero, their energies agreed within 0.13 meV per atom in nine of ten, but about one magnetic run in fifty ended in another state."}, "notes": ["A learned potential took the relaxation's first steps, and DFT finished it. No distortion of lower symmetry was looked for, except any that an order of spins or orbitals brings, so the crystal may be unstable against one.", "The hull is built from a list of measured and predicted phases of these elements, in the same method. Most of those were relaxed by a learned potential and then loosely by DFT, which in a few left the potential's cell as it was.", "In our tests the cohesive energies of 22 transition metals missed by 0.4 eV per atom on average, and a compound carries its elements' errors in proportion.", "The states at the Fermi level are averaged over about 0.1 eV.", "A label such as In1 counts that element's sites, in the structure's order.", "The formation energy is relative to hcp Mg, fcc Pd (ferromagnetic in r²SCAN, unlike the real metal; the moments lower that metal by about 10 meV per Pd atom) and tetragonal In.", "Our list of phases has no other structure of this formula, so none was compared."], "values": {"formation_energy_eV_per_atom": -0.395, "energy_above_hull_meV_per_atom": 67, "cohesive_energy_eV_per_atom": 3.18, "band_gap_eV": 0.0, "states_at_fermi_level_per_eV_per_atom": 0.4, "unenhanced_sommerfeld_coefficient_mJ_per_K2_per_mol_of_atoms": 0.94, "density_g_per_cm3": 7.26, "volume_Å3_per_atom": 22.75, "magnetic_order": "none", "dimensions_of_bonding": 3, "is_polar": false, "nearest_neighbours_Å": {"Mg–Pd": 2.69, "Pd–In": 2.75}, "neighbours": {"Mg": "2 Pd at 2.69 Å (180° apart) and 6 In at 3.13 Å", "Pd": "1 Mg at 2.69 Å and 7 In (3 at 2.75, 3 at 2.77 and 1 at 2.80 Å)", "In1": "4 Pd (3 at 2.77 and 1 at 2.80 Å) and 6 In (3 at 3.16 and 3 at 3.22 Å)", "In2": "3 Pd at 2.75 Å, 3 Mg at 3.13 Å and 3 In at 3.22 Å"}, "lowest_mixture_of_other_formulas": [{"formula": "Pd3In7", "space_group": "Im-3m", "share_of_atoms": 0.602, "formation_energy_eV_per_atom": -0.458, "structure_is_from": "the Materials Project"}, {"formula": "Mg5Pd2In4", "space_group": "Pbam", "share_of_atoms": 0.248, "formation_energy_eV_per_atom": -0.38, "structure_is_from": "Alexandria"}, {"formula": "MgPd2In2", "space_group": "P-3m1", "share_of_atoms": 0.15, "formation_energy_eV_per_atom": -0.617, "structure_is_from": "Alexandria"}], "energy_above_that_mixture_meV_per_atom": 67}, "structure": {"cell": {"a": 4.481, "c": 27.47}, "sites": [["Mg", "3a", 0, 0, 0], ["Pd", "6c", 0, 0, 0.0978], ["In", "6c", 0, 0, 0.1996], ["In", "6c", 0, 0, 0.3975]], "relaxed_in": "r²SCAN", "before_relaxation": {"source": "a calculated one from the Alexandria database", "space_group": "R-3m", "cell": {"a": 4.505, "c": 27.8}, "sites": [["Mg", "3a", 0, 0, 0], ["Pd", "6c", 0, 0, 0.0974], ["In", "6c", 0, 0, 0.2], ["In", "6c", 0, 0, 0.3955]]}}, "notes_on_the_results": {"notes": ["No lower state came from starting with parallel or opposed spins."]}, "run_times": {"relaxation_and_ground_state": ["The learned potential PET-MAD, first guess at the structure, which DFT may not use (7 atoms): 14 s on 4 vCPUs (AMD EPYC).", "r²SCAN single point, 8 runs: from 4 s (7 atoms, 50 k-points, spin-polarised) to 18 s (7 atoms, 256 k-points, spin-polarised, light settings) on 4 vCPUs (AMD EPYC), summing to 91 s.", "r²SCAN single point, 2 runs (14 atoms, 128 k-points, spin-polarised, light settings): 8 to 15 s each on 16 vCPUs.", "r²SCAN relaxation, 2 runs (7 atoms): 8 s (338 k-points, 4 steps) and 11 s (722 k-points, 6 steps) on 16 vCPUs.", "r²SCAN single point with band energies (7 atoms, 338 k-points, bands at 156 k-points): 21 s on 4 vCPUs (AMD EPYC).", "Together these used 20 vCPU-minutes."]}}